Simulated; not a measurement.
{"formula": "Sc3Ir4Ga", "space_group": "R-3m", "property": "relaxed structure and formation energy", "method": {"name": "r²SCAN", "program": "our DFT code", "known_error": "On alloys and other crystals with few anions or none in our tests, it missed measured formation enthalpies by 0.05 eV per atom and volumes by 1.5% on average. Its competing phases and elements may have used any of our builds. Put on one zero, their energies agreed within 0.13 meV per atom in nine of ten, but about one magnetic run in fifty ended in another state."}, "notes": ["A learned potential took the relaxation's first steps, and DFT finished it. No distortion of lower symmetry was looked for, except any that an order of spins or orbitals brings, so the crystal may be unstable against one.", "The values with spin–orbit coupling rest on a further run, with no atom moved. All the others leave it out. In our tests on six compounds, our DFT code and VASP differed by 0.01 eV per atom on average in the coupling's effect on the formation energy.", "The hull is built from a list of measured and predicted phases of these elements, in the same method. Most of those were relaxed by a learned potential and then loosely by DFT, which in a few left the potential's cell as it was.", "In our tests the cohesive energies of 22 transition metals missed by 0.4 eV per atom on average, and a compound carries its elements' errors in proportion.", "A label such as Sc1 counts that element's sites, in the structure's order.", "The formation energy is relative to hcp Sc (ferromagnetic in r²SCAN, unlike the real metal; the moments lower that metal by about 40 meV per Sc atom), fcc Ir and α-Ga."], "caution": "Some of these results are doubtful; see the notes after them.", "structure": {"cell": {"a": 4.465, "c": 21.935}, "sites": [["Sc", "3a", 0, 0, 0], ["Sc", "6c", 0, 0, 0.2471], ["Ir", "6c", 0, 0, 0.1252], ["Ir", "6c", 0, 0, 0.376], ["Ga", "3b", 0, 0, 0.5]], "relaxed_in": "r²SCAN", "before_relaxation": {"source": "a guess, made by putting other elements into another crystal's structure, and relaxing or resizing it with learned potentials", "space_group": "R-3m", "cell": {"a": 4.473, "c": 21.919}, "sites": [["Sc", "3a", 0, 0, 0], ["Sc", "6c", 0, 0, 0.2474], ["Ir", "6c", 0, 0, 0.1261], ["Ir", "6c", 0, 0, 0.377], ["Ga", "3b", 0, 0, 0.5]]}}, "values": {"formation_energy_eV_per_atom": -0.982, "energy_above_hull_meV_per_atom": 15, "cohesive_energy_eV_per_atom": 6.41, "band_gap_eV": 0.0, "states_at_fermi_level_per_eV_per_atom": 0.02, "unenhanced_sommerfeld_coefficient_mJ_per_K2_per_mol_of_atoms": 0.05, "density_g_per_cm3": 12.81, "volume_Å3_per_atom": 15.78, "magnetic_order": "none", "formation_energy_with_spin_orbit_eV_per_atom": -0.959, "band_gap_with_spin_orbit_eV": 0.0, "states_at_fermi_level_with_spin_orbit_per_eV_per_atom": 0.02, "dimensions_of_bonding": 3, "is_polar": false, "nearest_neighbours_Å": {"Sc–Ir": 2.67, "Ir–Ga": 2.72}, "neighbours": {"Sc1": "8 Ir (6 at 2.74 and 2 at 2.75 Å) and 6 Sc at 3.20 Å", "Sc2": "8 Ir at 2.67 to 2.83 Å, 3 Ga at 3.12 Å and 3 Sc at 3.20 Å", "Ir1": "5 Sc (1 at 2.67, 3 at 2.72 and 1 at 2.75 Å), 3 Ga at 2.73 Å and 6 Ir at 3.15 Å", "Ir2": "1 Ga at 2.72 Å, 7 Sc (3 at 2.74, 3 at 2.75 and 1 at 2.83 Å) and 6 Ir (3 at 3.15 and 3 at 3.19 Å)", "Ga": "8 Ir (2 at 2.72 and 6 at 2.73 Å) and 6 Sc at 3.12 Å"}, "lowest_mixture_of_other_formulas": [{"formula": "ScIr", "space_group": "Pm-3m", "share_of_atoms": 0.5, "formation_energy_eV_per_atom": -1.122, "structure_is_from": "the Materials Project"}, {"formula": "ScIr2Ga", "space_group": "Fm-3m", "share_of_atoms": 0.5, "formation_energy_eV_per_atom": -0.872, "structure_is_from": "the Materials Project"}], "energy_above_that_mixture_meV_per_atom": 15}, "notes_on_the_results": {"notes": ["The states at the Fermi level are averaged over about 0.1 eV. Its bands overlap so little that this average may be what gives it most of them, so they and the Sommerfeld coefficient are only rough.", "Another structure of this formula, one from Alexandria in space group Pmmm, lies 11 meV per atom above the crystal.", "The relaxed crystal is itself among the listed phases, one built by analogy with a form of Sc₃Rh₄Ga.", "No lower state came from starting with parallel spins.", "Any gap is under 0.05 eV, as the valence and conduction bands touch or nearly do. They are at most 0.02 eV apart.", "With spin–orbit coupling it has no gap, as the valence and conduction bands touch.", "Its bands, in r²SCAN, touch or overlap only slightly, and that functional can close a real gap."]}, "run_times": {"relaxation_and_ground_state": ["The learned potential PET-MAD, first guess at the structure, which DFT may not use (8 atoms): 12 s on 4 vCPUs (AMD EPYC).", "Our DFT code, r²SCAN single point, 6 runs (8 atoms): from 8 s (256 k-points, light settings) to 21 s (256 k-points, spin-polarised, light settings) on 4 vCPUs (Intel Xeon), summing to 80 s.", "Our DFT code, r²SCAN relaxation (8 atoms, 338 k-points, 5 steps): 25 s on 4 vCPUs (Intel Xeon).", "Our DFT code, r²SCAN single point with band energies, 2 runs (8 atoms, 392 k-points): 10 s (bands at 19 k-points) and 18 s (bands at 180 k-points) on 4 vCPUs (Intel Xeon).", "Our DFT code, r²SCAN single point with band energies (8 atoms, 392 k-points, bands at 663 k-points): 16 s on 16 vCPUs (Intel Xeon).", "Our DFT code, r²SCAN single point with density of states (8 atoms, 196 k-points, 1,568-point k-mesh for the density of states): 23 s on 4 vCPUs (Intel Xeon).", "Our DFT code, r²SCAN+SOC single point with density of states (8 atoms, 196 k-points, 1,568-point k-mesh for the density of states): 63 s on 16 vCPUs (Intel Xeon).", "Our DFT code, r²SCAN+SOC single point with band energies (8 atoms, 196 k-points, bands at 8 k-points): 9 s on 16 vCPUs (Intel Xeon).", "Together these used 35 vCPU-minutes."]}}